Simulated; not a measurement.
{"formula": "LiHoGe", "space_group": "P-62m", "property": "electron–phonon coupling and superconductivity", "method": {"name": "An attempt at harmonic phonons and their coupling to the electrons by linear response in r²SCAN, without spin–orbit coupling, and then at the isotropic Eliashberg equations, with an assumed μ* of 0.13, the conventional value (arXiv:cond-mat/9604124), which we take at the phonons' root mean square energy", "program": "our DFT code"}, "notes": ["Our DFT code relaxed the crystal again in r²SCAN, where its volume is the same. Linear response gave its harmonic phonons and their coupling to the electrons, on a mesh that stands for a supercell 13 Å wide. The electrons' smearing of 0.4 eV, with which the phonons were calculated, can hide a weak charge-density wave. For the sums over the Fermi surface, the phonons and their coupling were interpolated onto a much denser mesh.", "The 4f moments of Ho, which would break the pairs and could remove any transition, are left out.", "The remaining notes are on the crystal's structure and ground state.", "Ho is calculated as trivalent, with its 4f electrons held in the core, so their moment and levels are left out. Its PAW file is pslibrary's, regenerated with an added f projector that was set by agreement with VASP."], "caution": "Some of these results are doubtful; see the notes after them.", "values": {"electron_phonon_coupling_lambda": null, "superconducting_temperature_without_4f_moments_K": null}, "structure": {"cell": {"a": 7.019, "c": 4.212}, "sites": [["Li", "3f", 0.233, 0, 0], ["Ho", "3g", 0.5768, 0, 0.5], ["Ge", "1b", 0, 0, 0.5], ["Ge", "2c", "1/3", "2/3", 0]], "relaxed_in": "r²SCAN", "starting_structure": "a calculated one from the Materials Project"}, "ground_state": {"method": "r²SCAN", "program": "our DFT code", "energy_above_hull_meV_per_atom": 0, "magnetic_order_without_4f_moments": "none"}, "notes_on_the_results": {"notes": ["No value is given. It is a semimetal or a poor metal, with a plasma energy of 0.8 eV in r²SCAN, whose few carriers depend too much on the functional and the mesh.", "The run's numbers follow all the same. They may be far off.", "Coupling: λ = 0.06, with 0.03 states per eV per atom at r²SCAN's Fermi level. The phonons that couple have a logarithmic mean of 11.7 meV and a root mean square of 17.5 meV, so λ⟨ω²⟩ = 17 meV². That product goes inversely as the mass of the atoms that move, so it weighs light atoms most, and compares the strength of scattering only between crystals of like masses. The highest phonon is 51.5 meV.", "Phonons under 16.2 meV give half of λ. By wavevector, the 3% of the zone that couples most strongly gives half. The three lowest of the 27 branches give 22%. By the atoms that move, Li gives 0.00, Ho gives 0.03 and Ge gives 0.03.", "Transition: the isotropic Eliashberg equations give none down to 0.1 K with an assumed repulsion of μ* = 0.13, or even 0.10.", "The coupling makes the electrons 1 + λ = 1.06 times as heavy, and with that their heat capacity over the temperature is γ = 0.26 mJ/(mol K²) per formula unit. The bands alone give a plasma energy of E = 0.8 eV and a Fermi speed of v = 0.38 × 10⁶ m/s, in the mean over directions. With no isotropic transition, no gap, penetration depth or coherence length is given.", "With an eighth of the points on the mesh for the Fermi surface, λ comes out 3% lower. The full mesh's density of states is within 3% of the converged one. The phonons' own mesh wasn't refined. At q = (0, 0, 0.5) and q = (0.5, 0, 0.5) in the reciprocal axes of the cell that is given, where a distortion would double the primitive cell, the phonons are merely interpolated, so an instability there could be missed.", "The remaining notes are on the crystal's structure and ground state.", "Learned potentials relaxed some other structures of this formula and put them higher, and DFT didn't calculate them, so one may still be lower.", "The ground state's bands, in r²SCAN, touch or overlap only slightly, and that functional can close a real gap."], "on_the_method": {"known_error": "In our tests on 39 superconductors it gave 0.3 to 5.5 times the measured transition temperature, and typically 1.3 times, on 20 its λ was typically 1.5 times the value inferred from experiment, and a few metals that hardly superconduct, or don't, got transitions of up to 12 K, but no crystal in those tests has 4f moments. Those runs had passed the checks that this one failed."}}, "run_times": {"this_property": ["Our DFT code, r²SCAN single point, 2 runs (9 atoms): 11 s (588 k-points) and 21 s (96 k-points) on 4 vCPUs.", "Our DFT code, r²SCAN relaxation (9 atoms, 243 k-points, 2 steps): 7 s on 4 vCPUs (AMD EPYC).", "Our DFT code, r²SCAN DFPT electron–phonon coupling with its ground state, Boltzmann resistivity and Eliashberg equations (9 atoms, 324 k-points, 12-point q-mesh, 6,144-point fine k- and q-mesh): 43 min on 60 vCPUs (Intel Xeon).", "Together these used 43 vCPU-hours."]}}